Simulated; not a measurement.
{"formula": "HfSiO4", "space_group": "I4_1/amd", "property": "a dopant's or impurity's charge states, levels and formation energy", "of": {"defect": "B on Si's site"}, "series": ["Guests on Si's site in HfSiO4 (I4_1/amd)", "B on Si's site in different crystals"], "results": {"r²SCAN": {"method": {"name": "r²SCAN supercell at one k-point, searched from several starting structures in PBEsol, with more supplied afterwards, corrected for its size, and set against HSE06's band edges, with the energies of the states that are stable or nearly so from a larger supercell of 252 atoms", "program": "VASP 6.6.1 for the supercells and the alignment of the band edges, and our DFT code for the host's permittivities, gap in HSE06 and competing phases, with our own scripts for the search, the relaxations and the size correction", "known_error": "As it's run here, 23 levels of single acceptors were 0.20 eV from measured ones on average, or 48% of their mean depth, and mostly too deep. It gave no value for 1 more, which may be the harder ones. The tests of the method as it's run here weren't blind: the calculation, and our rules for which values count, were refined after results on those cases had been seen, though nothing was fitted to them. With earlier builds and no larger supercell, a blind test missed our pass mark on 15 acceptors, whose depths were 0.20 eV from measured ones on average (75% of the mean depth), and mostly too large. Localised holes have come out as much as 0.8 eV too deep, which for Zn in Ga₂O₃ was 108% of the measured depth. Formation energies were checked only for 8 interstitial 3d metals in Si, and were 0.43 eV (16%) from measured ones on average, and mostly too low.", "formation_energies": "They are VASP's, all raised by 0.01 eV, which is our DFT code's difference from it on single points at a charge of −1, each with its own elements. That is because VASP's PAW files here are lighter."}, "values": {"host_band_gap_in_HSE06_eV": 7.25, "stable_charges": [3, 0, -1], "transition_levels": [{"charges": "+3/0", "above_valence_band_eV": null, "below_conduction_band_eV": null}, {"charges": "0/-1", "rests_on": "the carrier's orbital in the distorted cell without it, which avoids self-interaction", "above_valence_band_eV": 1.56, "below_conduction_band_eV": 5.69, "kind": "hole localised at the defect"}], "formation_energy_with_fermi_level_at_valence_band_top_eV": {"+3": -0.28, "+2": 0.53, "+1": 1.36, "0": 1.76, "-1": 3.32}, "formation_energy_with_fermi_level_in_mid_gap_eV": -0.3, "growth_for_these_energies": {"favours_the_defect": "most", "chemical_potentials_from_elements_at_0_K_eV": {"B": -4.8, "Si": -7.1}, "in_equilibrium_with": ["O₂ gas at 1000 K and 1 bar", "solid HfB₂O₅ from the Materials Project", "solid HfO₂ from the Materials Project"]}, "unpaired_electrons": {"+3": 2, "0": 1, "-1": 0}, "capture_of_a_carrier": {"charge_before": 0, "captures": "electron", "zero_phonon_line_eV": 5.69, "relaxation_energy_eV": 1.26, "mean_phonon_energy_meV": 73, "huang_rhys_factor": 17.4, "classical_barrier_to_nonradiative_capture_eV": 3.87, "emission_peak_if_radiative_eV": 4.42, "emission_width_at_300_K_eV": 0.76}, "further_charges_may_be_stable": true}, "bader_charges": {"method": "Bader's partition of r²SCAN's density in our DFT code, on VASP's structures and spins, in units of e. They are usually much smaller than formal charges.", "by_the_cell's_charge": {"+3": {"guest": 2.42, "atom_that_it_replaces": 3.32, "nearest_neighbours": [{"element": "O", "count": 4, "mean_charge": -1.54, "in_the_perfect_crystal": -1.53}]}, "−1": {"guest": 2.43, "atom_that_it_replaces": 3.32, "nearest_neighbours": [{"element": "O", "count": 4, "mean_charge": -1.46, "in_the_perfect_crystal": -1.53}]}}}, "second_code": {"method": "Our DFT code repeated the stable states in r²SCAN as single points on VASP's structures and spins, with its own PAW files and its own energies of the elements. It then searched each for a lower electronic state, with the spin free and the atoms held. The structures, the band edges, any change in a larger supercell and any hydrogen-like estimate are taken from the first calculation, so those aren't checked. For a localised carrier only the closed shell at its structure was repeated, since its energy is taken from that.", "levels_above_valence_band": {"(0/−1)": {"VASP_eV": 1.56, "dft_eV": 1.58, "difference_as_percent_of_the_gap": 0.3}}, "formation_energy_from_the_elements_in_mid_gap": {"VASP_eV": 1.99, "dft_eV": 2.0, "difference_as_percent": 0.7}, "search_by_charge": {"+3": "It found no state more than 0.05 eV lower.", "−1": "It found no state more than 0.05 eV lower."}}}, "HSE06": {"method": {"name": "HSE06 supercell at one k-point, with the atoms relaxed from where r²SCAN left them after a search in PBEsol, and also from where the other hybrid did, and from the structures that were supplied afterwards, and corrected for its size, with r²SCAN's changes of energy in a larger supercell of 252 atoms", "program": "Our DFT code, after the semilocal runs in VASP 6.6.1, with our own scripts for the search, the relaxations and the size correction", "known_error": "As it's run here, 22 levels of single acceptors were 0.12 eV from measured ones on average, or 29% of their mean depth. It gave no value for 2 more, which may be the harder ones. The tests of the method as it's run here weren't blind: the calculation, and our rules for which values count, were refined after results on those cases had been seen, though nothing was fitted to them. It usually binds a localised hole less deeply than the study in r²SCAN does."}, "values": {"host_band_gap_eV": 7.25, "stable_charges": [3, 1, 0, -1], "further_charges_may_be_stable": true, "transition_levels": [{"charges": "+3/+1", "above_valence_band_eV": 0.98, "below_conduction_band_eV": 6.27}, {"charges": "+1/0", "above_valence_band_eV": 1.05, "below_conduction_band_eV": 6.2}, {"charges": "0/-1", "above_valence_band_eV": 1.17, "below_conduction_band_eV": 6.08}], "capture_of_a_carrier": {"charge_before": 0, "captures": "electron", "zero_phonon_line_eV": 6.08, "relaxation_energy_eV": 1.49, "mean_phonon_energy_meV": 74, "huang_rhys_factor": 20.2, "classical_barrier_to_nonradiative_capture_eV": 3.53, "emission_peak_if_radiative_eV": 4.59, "emission_width_at_300_K_eV": 0.83}}}, "DD-RSH-CAM": {"method": {"name": "DD-RSH-CAM supercell at one k-point, with the atoms relaxed from where r²SCAN left them after a search in PBEsol, and from the structures that were supplied afterwards, and corrected for its size, with r²SCAN's changes of energy in a larger supercell of 252 atoms", "program": "Our DFT code, after the semilocal runs in VASP 6.6.1, with our own scripts for the search, the relaxations and the size correction", "known_error": "As it's run here, 20 levels of single acceptors were 0.53 eV from measured ones on average, or 122% of their mean depth, and mostly too deep. We count that as a miss. It gave no value for 4 more, which may be the harder ones. The tests of the method as it's run here weren't blind: the calculation, and our rules for which values count, were refined after results on those cases had been seen, though nothing was fitted to them. Localised holes have come out over 1 eV too deep, which for Li in MgO is over 150% of the measured depth."}, "values": {"host_band_gap_eV": 8.89, "stable_charges": [3, 1, 0, -1], "transition_levels": [{"charges": "+3/+1", "above_valence_band_eV": 2.08, "below_conduction_band_eV": 6.81}, {"charges": "+1/0", "above_valence_band_eV": 2.13, "below_conduction_band_eV": 6.76}, {"charges": "0/-1", "above_valence_band_eV": 2.52, "below_conduction_band_eV": 6.38}], "capture_of_a_carrier": {"charge_before": 0, "captures": "electron", "zero_phonon_line_eV": 6.38, "relaxation_energy_eV": 1.73, "mean_phonon_energy_meV": 73, "huang_rhys_factor": 23.7, "classical_barrier_to_nonradiative_capture_eV": 3.11, "emission_peak_if_radiative_eV": 4.64, "emission_width_at_300_K_eV": 0.89}, "further_charges_may_be_stable": true}}}, "agreement": "The functionals r²SCAN, HSE06 and DD-RSH-CAM agree that this defect can turn positive (a donor level) or negative (an acceptor level), but not on its charges: in r²SCAN it is stable at a charge of +3, 0 and −1; in HSE06 and DD-RSH-CAM at +3, +1, 0 and −1. A level counts here however deep it is, and needn't dope the crystal. Further charges may be stable in each. Of the levels that can be compared, (0/−1) differs most: r²SCAN, HSE06 and DD-RSH-CAM put it 22%, 16% and 28% of the way up their gaps, and differ by 12% of the gap. Levels that aren't settled in r²SCAN are left out of this comparison, and may differ more. These results aren't independent: they share the structures that were supplied, the hybrids otherwise start from r²SCAN's structures and spins, or from each other's, and try no other charge, and r²SCAN takes HSE06's band edges.", "formation_energy_from_the_elements_in_mid_gap": {"about": "The guest comes from its element at 0 K, and any atom that it replaces returns to its own, so no compound limits their chemical potentials. The Fermi level is in the middle of HSE06's gap, and each method has its own lowest charge there. The elements have r²SCAN's structures and magnetic orders in each method, but for weak moments and moves worth under 0.05 eV, and any change that r²SCAN found in a larger supercell is added in each. Unless it's noted otherwise, the r²SCAN and rev-vdW-DF2 values are VASP's, shifted by our DFT code's difference from it on single points in r²SCAN. The HSE06 value comes from the same code and supercells as its levels, with no dispersion forces. The rev-vdW-DF2 value comes from single points in VASP on r²SCAN's structures and spins, at each charge within 0.5 eV of the lowest in r²SCAN. HSE06's and rev-vdW-DF2's formation energies haven't been checked against measurements.", "r²SCAN": {"program": "VASP, shifted towards our DFT code", "charge": -1, "energy_eV": 2.0}, "HSE06": {"program": "our DFT code", "charge": -1, "energy_eV": 1.98, "by_charge_with_fermi_level_at_valence_band_top_eV": {"+3": 1.43, "+1": 3.38, "0": 4.43, "−1": 5.6}}, "rev-vdW-DF2": {"program": "VASP, shifted towards our DFT code", "charge": -1, "energy_eV": 1.56}, "agreement": {"on_the_sign": "they agree", "spread_eV": 0.44, "spread_as_percent_of_the_mean_size": 24}}, "explaining_quantities": {"about": "These are for the first supercell, and the charges that came out stable, except those whose energy is only an estimate. Each functional relaxes from the last one's structure, and stops once it's predicted to gain under 8 meV more (16 in r²SCAN, after its first step), so distances may be a few hundredths of an Å off its own minimum, or still the last one's. One k-point can split bonds that should be equal, by as much as 6% for a soft centre in a narrow gap, and so a splitting of that size doesn't show a real distortion. A guest's move off its site may be false too. Orbitals are Kohn–Sham ones at the supercell's one k-point, which misses the band edges, and count from that functional's own valence-band top with no correction for the cell's charge, so they aren't transition levels. The nearest atoms needn't all be bonded.", "host_band_edges_on_r²SCAN's_structure_with_the_mean_potentials_aligned": {"r²SCAN": {"valence_band_top_eV": 0.0, "conduction_band_bottom_eV": 5.95}, "HSE06": {"valence_band_top_eV": -0.82, "conduction_band_bottom_eV": 6.43}}, "host_static_permittivity_in_r²SCAN_principal_values": [11.6, 11.6, 11.6], "r²SCAN": {"moments_and_shares": "within VASP's atomic spheres", "nearest_atoms_of_the_replaced_atom_Å": {"O": [1.63, 1.63, 1.63, 1.63]}, "by_charge": {"+3": {"nearest_atoms_Å": {"O": [1.42, 1.42, 1.62, 1.63]}, "guest_off_its_site_Å": 1.82, "largest_move_of_a_host_atom_Å": 1.26, "the_cell's_moment_μB": 2, "moment_on_the_guest_μB": 0.0, "highest_filled_orbital": {"eV": -0.04, "percent_on_the_guest": 0}, "lowest_empty_orbital": {"eV": 1.03, "percent_on_the_guest": 0}}, "0": {"nearest_atoms_Å": {"O": [1.46, 1.47, 1.49, 1.58]}, "guest_off_its_site_Å": 0.14, "largest_move_of_a_host_atom_Å": 0.22, "percent_of_the_trapped_carrier_on_the_guest": 0}, "-1": {"no_atom_moved_in_this_functional": true, "nearest_atoms_Å": {"O": [1.49, 1.51, 1.51, 1.52]}, "guest_off_its_site_Å": 0.01, "largest_move_of_a_host_atom_Å": 0.13, "the_cell's_moment_μB": 0, "highest_filled_orbital": {"eV": 0.39, "percent_on_the_guest": 0}, "lowest_empty_orbital": {"eV": 5.91, "percent_on_the_guest": 0}}}}, "HSE06": {"moments_and_shares": "Hirshfeld's and Voronoi's, in our DFT code", "nearest_atoms_of_the_replaced_atom_Å": {"O": [1.62, 1.62, 1.62, 1.62]}, "by_charge": {"+3": {"nearest_atoms_Å": {"O": [1.41, 1.41, 1.6, 1.62]}, "guest_off_its_site_Å": 1.83, "largest_move_of_a_host_atom_Å": 1.22, "the_cell's_moment_μB": 2, "moment_on_the_guest_μB": 0.0, "highest_filled_orbital": {"eV": -0.04, "percent_on_the_guest": 0}, "lowest_empty_orbital": {"eV": 2.78, "percent_on_the_guest": 0}}, "+1": {"nearest_atoms_Å": {"O": [1.38, 1.39, 1.39], "Hf": [2.72]}, "guest_off_its_site_Å": 0.5, "largest_move_of_a_host_atom_Å": 1.27, "the_cell's_moment_μB": 0, "highest_filled_orbital": {"eV": 0.09, "percent_on_the_guest": 0}, "lowest_empty_orbital": {"eV": 5.98, "percent_on_the_guest": 2}}, "0": {"nearest_atoms_Å": {"O": [1.46, 1.46, 1.47, 1.58]}, "guest_off_its_site_Å": 0.16, "largest_move_of_a_host_atom_Å": 0.23, "the_cell's_moment_μB": 1, "moment_on_the_guest_μB": 0.01, "highest_filled_orbital": {"eV": 0.16, "percent_on_the_guest": 1}, "lowest_empty_orbital": {"eV": 2.2, "percent_on_the_guest": 1}}, "-1": {"nearest_atoms_Å": {"O": [1.49, 1.5, 1.51, 1.51]}, "guest_off_its_site_Å": 0.01, "largest_move_of_a_host_atom_Å": 0.14, "the_cell's_moment_μB": 0, "highest_filled_orbital": {"eV": 0.36, "percent_on_the_guest": 1}, "lowest_empty_orbital": {"eV": 7.18, "percent_on_the_guest": 0}}}}, "DD-RSH-CAM": {"moments_and_shares": "Hirshfeld's and Voronoi's, in our DFT code", "nearest_atoms_of_the_replaced_atom_Å": {"O": [1.61, 1.61, 1.61, 1.61]}, "by_charge": {"+3": {"nearest_atoms_Å": {"O": [1.4, 1.41, 1.6, 1.61]}, "guest_off_its_site_Å": 1.84, "largest_move_of_a_host_atom_Å": 1.3, "the_cell's_moment_μB": 2, "moment_on_the_guest_μB": 0.0, "highest_filled_orbital": {"eV": -0.02, "percent_on_the_guest": 0}, "lowest_empty_orbital": {"eV": 5.03, "percent_on_the_guest": 0}}, "+1": {"nearest_atoms_Å": {"O": [1.38, 1.38, 1.38], "Hf": [2.71]}, "guest_off_its_site_Å": 0.51, "largest_move_of_a_host_atom_Å": 1.33, "the_cell's_moment_μB": 0, "highest_filled_orbital": {"eV": 0.08, "percent_on_the_guest": 0}, "lowest_empty_orbital": {"eV": 7.99, "percent_on_the_guest": 2}}, "0": {"nearest_atoms_Å": {"O": [1.44, 1.44, 1.44, 1.68]}, "guest_off_its_site_Å": 0.22, "largest_move_of_a_host_atom_Å": 0.2, "the_cell's_moment_μB": 1, "moment_on_the_guest_μB": 0.01, "highest_filled_orbital": {"eV": 0.14, "percent_on_the_guest": 1}, "lowest_empty_orbital": {"eV": 4.84, "percent_on_the_guest": 2}}, "-1": {"nearest_atoms_Å": {"O": [1.49, 1.5, 1.5, 1.51]}, "guest_off_its_site_Å": 0.01, "largest_move_of_a_host_atom_Å": 0.15, "the_cell's_moment_μB": 0, "highest_filled_orbital": {"eV": 0.36, "percent_on_the_guest": 1}, "lowest_empty_orbital": {"eV": 8.81, "percent_on_the_guest": 0}}}}}, "structure": {"host": {"relaxed_in": "r²SCAN", "relaxed_by": "our DFT code", "origin_choice": 2, "cell": {"a": 6.581, "c": 5.971}, "sites": [["Hf", "4a", 0, 0.75, 0.125], ["Si", "4b", 0, 0.25, 0.375], ["O", "16h", 0, 0.0654, 0.1948]], "starting_structure": "a measured one from the Crystallography Open Database"}, "defect_in_r²SCAN": {"supercell_vectors_Å": [[6.581, -6.581, 5.971], [6.581, 6.581, 5.971], [-6.581, -6.581, 5.971]], "the_16_nearest_atoms_from_the_guest_by_charge_Å": {"+3": [["O", -0.91, -0.03, -1.09], ["O", -0.05, -0.92, 1.08], ["O", -0.04, 1.55, 0.47], ["O", 1.56, -0.06, -0.47], ["Si", -1.32, 1.92, 1.5], ["Si", 1.94, -1.34, -1.51], ["O", -2.05, -1.99, 0.11], ["Hf", -1.31, 1.99, -1.58], ["Hf", 2.01, -1.34, 1.55], ["O", 2.13, 0.77, 1.87], ["O", 0.8, 2.11, -1.89], ["Hf", 2.11, 2.08, -0.01], ["O", -1.49, -2.5, -0.85], ["O", -1.45, 0.74, 2.6], ["O", 0.76, -1.47, -2.61], ["O", -2.46, 1.98, 0.36]], "0": [["O", 0.07, 1.14, -0.91], ["O", 0.07, -1.15, -0.91], ["O", -1.03, 0.0, 1.07], ["O", 1.26, 0.0, 0.95], ["Hf", 0.12, 0.0, -2.82], ["Hf", 0.09, 0.0, 3.01], ["O", -1.97, 0.0, -2.51], ["O", 2.2, 0.0, -2.48], ["O", 0.16, 2.05, 2.62], ["O", 0.16, -2.05, 2.62], ["O", -3.17, 1.22, -0.35], ["O", -3.17, -1.22, -0.35], ["Hf", -3.1, 0.0, 1.53], ["Si", -3.17, 0.0, -1.42], ["O", -1.1, 3.31, 0.49], ["O", -1.1, -3.31, 0.49]], "-1": [["O", 0.0, 1.13, -0.97], ["O", 1.14, -0.01, 0.98], ["O", -1.15, -0.01, 0.98], ["O", 0.0, -1.16, -0.98], ["Hf", 0.0, -0.01, 2.86], ["Hf", 0.0, -0.01, -2.86], ["O", 0.0, 2.08, 2.58], ["O", 2.09, -0.01, -2.57], ["O", -2.09, -0.01, -2.57], ["O", 0.0, -2.1, 2.58], ["Hf", 0.0, 3.2, -1.45], ["Hf", 3.21, -0.01, 1.46], ["Hf", -3.21, -0.01, 1.45], ["Hf", 0.0, -3.22, -1.45], ["O", 1.22, 3.29, 0.42], ["O", -1.22, 3.29, 0.42]]}}}, "notes": {"on all the methods": ["Charges from +3 to −1 were calculated, in a supercell of 96 atoms whose images lie 11.1 Å apart. There, at one mean-value k-point, away from Γ, VASP relaxed 68 defect structures with PBEsol, and then, with r²SCAN, the best at each charge that the defect held. A relaxation stops, often at its first step in the second functional, once it is predicted to gain under 4 meV more in the first or 8 meV in the second (16 after its first step), and that gain is counted. One that runs out of steps may have up to 50 meV left. The size correction (after Kumagai and Oba) uses a static permittivity of 11.6. Of the structures in PBEsol, 40 began from random distortions, at charges of +2, +1, 0 and −1, and eleven of these came to no usable end. Where PBEsol left other forms near the best there, the lowest few were relaxed in r²SCAN too. Last, five in PBEsol began from the best structure of a nearby charge. That stage, with its finds carried to nearby charges, lowered the first supercell's own state by 0.18 eV at +2 and 0.11 eV at +1. After all that, three more structures were supplied, since other runs of ours suggested a lower state or a further stable charge. At +2 there was one from a separate search of ours for the same defect, in r²SCAN and HSE06, whose moves of the atoms were copied from a wider supercell. At +3 and +2 there were two that we had reached by relaxations, at this charge or others, from a structure that our searches by DFT had found for another guest in this crystal. Each was relaxed in r²SCAN in the first supercell and, if it was sound there, in the larger one, which decides. That lowered r²SCAN's own state by 4.49 eV at +3 and 1.08 eV at +2.", "Only the nearest neighbours are listed, so longer bonds may be left out.", "Every value leaves out spin–orbit coupling, which in r²SCAN hardly changes the host's gap.", "The host was relaxed with its symmetry kept. On a coarser k-mesh that both codes took, VASP's gap with the supercell's PAW files differs from our DFT code's in HSE06 by −0.108 eV (−1.5%), and in DD-RSH-CAM by −0.195 eV (−2.2%). The conduction-band bottom is set by our DFT code's gap, so depths below it from VASP's cells would change by as much against VASP's own.", "DD-RSH-CAM's share of exact exchange comes from the electronic permittivity in r²SCAN, and wasn't made self-consistent. Fitted to the screening in the random-phase approximation on r²SCAN's bands, its inverse range is 1.49 Å⁻¹.", "The search can still miss a lower structure. In 91 settled defects of a random sample, twelve further random starting structures at each charge that they held lowered the least energy at some Fermi level by over 0.1 eV in 11, in r²SCAN's first supercell. The median of those falls was 0.4 eV (17% of the gap), and the largest 1.9 eV. Counting unstable charges too, 27 of 424 states fell by over 0.1 eV. This record's values include no such further random structures.", "At a charge of +2 and +1, the stage with random starts replaced the search's earlier state, for a gain of under 0.5 eV. That earlier state didn't go on to any larger supercell or hybrid, where it could be the lower. ", "To scale any error here, 0.1 eV is 1.4% of this crystal's gap in HSE06. The tests and other runs of ours that the methods' notes cite mostly used earlier builds of the programs."], "on r²SCAN": ["Aligned by the mean electrostatic potential, HSE06's valence-band top lies 0.82 eV below r²SCAN's, and its conduction-band bottom 0.48 eV above r²SCAN's, whose gap is 5.95 eV with the supercell's settings. Unless it is said below, a deep level stays put while those edges move, so its depth changes by that edge's shift.", "With r²SCAN, VASP also relaxed the states that are stable or nearly so in a larger supercell, of 252 atoms whose images lie 14.5 Å apart, and corrected them likewise. That changed their energies by +0.17 eV at +3, +0.03 eV at +2, +0.01 eV at +1, −0.02 eV at 0, −0.02 eV at 0 with the hole trapped and −0.03 eV at −1. The results include those changes, while the structures and the relaxation that follows a capture are the first cell's. Any other charge takes the change of the nearest one that was repeated without a trapped carrier. Counting from the valence-band top, the first cell alone gave (+3/0) unsettled at 0.74 eV; (0/−1) at 1.58 eV.", "The level (+3/0) isn't settled, since if the localised hole comes out too deep, it comes out too near the valence band. The crossing (+3/−1) doesn't depend on that, and lies 0.90 eV above the valence-band top. At the level (0/−1) the hole is localised on a single O (one with 1 B and 2 Hf neighbours). Its energy is taken from the orbital that it empties, in the distorted cell with that orbital filled, since r²SCAN would spread it out, and moves with the valence-band top from r²SCAN to HSE06.", "At a charge of −1, it has 4 O at 1.51 Å, where Si had 4 O at 1.62 Å. At a charge of +3, with two unpaired electrons and 88% of the atoms' spin on two O, it has 4 O at 1.42 to 1.63 Å, where Si had 4 O at 1.62 Å (of which 2 O are now 2.86 to 3.03 Å away), and lies 1.8 Å off the site, and one O atom has moved 1.3 Å off its site, and two O have formed a bond of 1.23 Å. At a charge of 0 the defect has the localised hole. 76% of its orbital is on one O. The O's bond to B, of 1.51 Å, lengthens by 0.07 Å, and its 2 bonds to Hf, of 2.12 to 2.20 Å, lengthen by between 0.17 and 0.20 Å.", "At a charge of +1 it or the atoms near it can rearrange, but the best such structure that was found misses being stable by 0.28 eV where it comes nearest: it has 3 O at 1.39 Å, where Si had 4 O at 1.62 Å (of which 1 O is now 3.25 Å away), and lies 0.5 Å off the site, and one O atom has moved 1.2 Å away from the defect's site, and two O have formed a bond of 1.49 Å.", "At a charge of 0 the defect can capture an electron from the conduction-band bottom, which frees 5.69 eV. The atoms then move, by 2.8 amu^½ Å in mass-weighted distance, and give 1.26 eV to phonons, so the emission peaks at 4.42 eV. Of that relaxation, 0.37 eV is the correction for the cell's size, mostly for the ions' polarisation beyond it. The motion and its forces are only those within the cell. By the forces that set off that motion, the phonons' mean energy is 73 meV, and so the Huang–Rhys factor is 17. That makes the band 0.71 eV wide at half its height in the cold, and 0.76 eV at 300 K. The two states' parabolas cross 3.9 eV up, which is the classical barrier to capture without light. Any error in HSE06's gap passes into these energies. Stiff modes rule the phonons' mean energy, so the Huang–Rhys factor is a lower bound. The electron is taken from its band's edge, though by this method it first traps itself in this crystal, by 0.55 eV, which would lower the zero-phonon line by as much. In our tests of an earlier version of this method in GaN, emission peaks were 0.15 to 0.9 eV too low, or 4 to 26% of its gap.", "By this method a hole also traps itself in the perfect crystal, by 0.36 eV, so no more than the rest of its depth binds it to the defect.", "These numbers aren't settled, and are only for information. Counted from the valence-band top, the runs put the level (+3/0) at 0.68 eV.", "O₂ is taken as no richer than at 1000 K and 1 bar, and all else is at 0 K. With the Fermi level less than 0.09 eV above the valence-band top, or less than 3.93 eV below the conduction-band bottom, its energy is below zero, so it would form until it had pushed the Fermi level back.", "HSE06 often makes so wide a gap too narrow, by a few tenths of an eV or, in the widest, by over 2 eV, so levels may lie further from one edge or both than is given, and one just inside the true gap may be missed. The edges' error also passes into the formation energies of charged states, and of those with a shallow or localised carrier.", "The search didn't go past a charge of +3, at which two O are bonded to each other. Such a state can often take a further hole, so a higher charge may be stable.", "At a charge of +3, some of the holes are in a bond between the host's own O atoms. In r²SCAN the lowest such bond that we found in the perfect crystal, calculated likewise, has its own level (+2/0) 0.18 eV below the valence-band top.", "The chemical potentials rest on energies at 0 K in r²SCAN, by our DFT code, of the elements, the host and any competing phases, each relaxed within its symmetry and searched for lower magnetic states in small cells. Those phases were picked from lists of known and predicted crystals by earlier calculations and learned potentials' estimates, so one may have been missed. Unmeasured cells that seem to be only the host with a little of the guest weren't counted.", "Between the charges +3 and −1 this B's Bader charge changes by only 0.01 e, so the carriers that make that difference probably lie mostly on the host's atoms."], "on HSE06": ["Our DFT code then relaxed the perfect cell and eleven of the defect's structures in HSE06, on the same lattice. The perfect cell's atoms moved by up to 0.01 Å, which gained 0.07 eV, and the defect's structures were given the same moves beforehand. The valence-band top and the gap of 7.24 eV are HSE06's by our DFT code for the crystal's own cell, whose atoms were relaxed likewise, but on a k-mesh and with its symmetry kept. That hardly changed the gap.", "At each structure's end our DFT code searched for a lower electronic state, with the net spin free. The atoms were held in that search, so it can miss a state that is lower only once they have moved. For the states that count it found none more than 0.03 eV lower.", "At a charge of +3 the defect was also relaxed from the structure and spin that it has in DD-RSH-CAM, which gave a lower state than it had until then. At a charge of 0 the defect was also relaxed from the structure and spin that it has in DD-RSH-CAM, which gave no clearly lower state that it holds tightly. Last, this hybrid relaxed the defect straight from each supplied structure. At +3 and +2 that gave the state that counts, whose gain on relaxing is from there.", "With r²SCAN, VASP also relaxed the states that are stable or nearly so in a larger supercell, of 252 atoms whose images lie 14.5 Å apart, and corrected them likewise. That changed their energies by +0.17 eV at +3, +0.03 eV at +2, +0.01 eV at +1, −0.02 eV at 0 and −0.03 eV at −1. HSE06 wasn't run in that cell, and its energies at those charges are given the same changes. Any other charge takes the change of the nearest one that was repeated without a trapped carrier. Where its own hole is spread and not trapped, that state takes the change of the one without it.", "As the Fermi level rises through the gap, the defect's charge goes from +3 to +1, then 0, then −1. (+3/+1) lies 0.98 eV above the valence-band top and 6.27 eV below the conduction-band bottom. It takes more than one electron at once, but there the charge +2 lies 0.09 eV higher, so near that a negative U isn't shown. (+1/0) lies 1.05 eV above the valence-band top and 6.20 eV below the conduction-band bottom. (0/−1) lies 1.17 eV above the valence-band top and 6.08 eV below the conduction-band bottom.", "Counting from the valence-band top, the study from r²SCAN's energies, in the same gap, has (+3/0) unsettled at 0.68 eV; (0/−1) at 1.56 eV. That study's energy at a charge of 0 isn't plain r²SCAN's, whose self-interaction tends to spread a carrier. The trapped hole's energy is taken from its orbital, as calculated in the same structure without that carrier.", "At a charge of −1, it has 4 O at 1.50 Å, where Si had 4 O at 1.62 Å. At a charge of 0, with one unpaired electron and 78% of the atoms' spin on one O, it has 4 O at 1.46 to 1.58 Å, where Si had 4 O at 1.62 Å. At a charge of +1, it has 3 O at 1.39 Å, where Si had 4 O at 1.62 Å (of which 1 O is now 3.30 Å away), and lies 0.5 Å off the site, and one O atom has moved 1.3 Å away from the defect's site, and two O have formed a bond of 1.44 Å. At a charge of +3, with two unpaired electrons and 91% of the atoms' spin on two O, it has 4 O at 1.41 to 1.62 Å, where Si had 4 O at 1.62 Å (of which 2 O are now 2.88 to 3.01 Å away), and lies 1.8 Å off the site, and one O atom has moved 1.2 Å off its site, and two O have formed a bond of 1.18 Å.", "The defect's own relaxation in HSE06 gained 0.07 eV at +3, 0.44 eV at +2, 0.06 eV at +1, 0.02 eV at 0 and 0.01 eV at −1. With self-interaction taken out, the study in r²SCAN traps a hole 1.56 eV from the valence-band top, at a charge of 0. Methods can differ by half an eV or more on such a carrier, even on one structure.", "At a charge of 0 the defect can capture an electron from the conduction-band bottom, which frees 6.08 eV. The atoms then move, by 3.1 amu^½ Å in mass-weighted distance, and give 1.49 eV to phonons, so the emission peaks at 4.59 eV. Of that relaxation, 0.40 eV is the correction for the cell's size, mostly for the ions' polarisation beyond it. The motion and its forces are only those within the cell. By the forces that set off that motion, the phonons' mean energy is 74 meV, and so the Huang–Rhys factor is 20. That makes the band 0.78 eV wide at half its height in the cold, and 0.83 eV at 300 K. The two states' parabolas cross 3.5 eV up, which is the classical barrier to capture without light. Any error in HSE06's gap passes into these energies. Stiff modes rule the phonons' mean energy, so the Huang–Rhys factor is a lower bound. This hybrid's light, as it's calculated here, wasn't checked against measurement.", "The charge 0 is stable by only 0.06 eV, which is within this method's error, so it may not be stable at all. In the study in r²SCAN, the last hole at a charge of +1 is bound hardly more deeply, if at all, than one that traps itself in the perfect crystal, which gains 0.36 eV with its self-interaction avoided. So it may belong or pass to the host, and that charge may not be stable. HSE06 often makes so wide a gap too narrow, by a few tenths of an eV or, in the widest, by over 2 eV, so levels may lie further from one edge or both than is given, and one just inside the true gap may be missed.", "The search can miss holes that are trapped on separate anions, and the hybrid was given a further start for them only where its notes say so, on one choice of atoms. So a state with several holes may lie lower than any here, by some tenths of an eV or more, which would move or add levels on the valence band's side.", "This B has no valence electron left to give once the defect's charge is −1, so at +1 the further holes are on the host's atoms."], "on DD-RSH-CAM": ["Our DFT code then relaxed the perfect cell and nine of the defect's structures in DD-RSH-CAM, on the same lattice. The perfect cell's atoms moved by up to 0.01 Å, which gained 0.30 eV, and the defect's structures were given the same moves beforehand. The valence-band top and the gap of 8.89 eV are DD-RSH-CAM's by our DFT code for the crystal's own cell, whose atoms were relaxed likewise, but on a k-mesh and with its symmetry kept. That narrowed the gap by 0.03 eV. DD-RSH-CAM's share of exact exchange falls from 100% at short range to 27% at long range, which is the inverse of the crystal's electronic permittivity, and is half way between at 0.3 Å. Where a band edge is made of d levels whose shell isn't full, DD-RSH-CAM's gap can be far too wide: by 1 to 3 eV in the monoxides from MnO to NiO (Liu et al., 2020, J. Phys.: Condens. Matter 32, 015502). In our tests it is 0.7 eV too wide in TiO₂, whose shell is empty, and in LiCoO₂, whose cobalt has no moment, it is 6.5 eV where HSE06 gives 4.2.", "At each structure's end our DFT code searched for a lower electronic state, with the net spin free. The atoms were held in that search, so it can miss a state that is lower only once they have moved. For the states that count it found none more than 0.03 eV lower.", "Last, this hybrid relaxed the defect straight from each supplied structure. At +3 and +2 that gave the state that counts, whose gain on relaxing is from there.", "With r²SCAN, VASP also relaxed the states that are stable or nearly so in a larger supercell, of 252 atoms whose images lie 14.5 Å apart, and corrected them likewise. That changed their energies by +0.17 eV at +3, +0.03 eV at +2, +0.01 eV at +1, −0.02 eV at 0 and −0.03 eV at −1. DD-RSH-CAM wasn't run in that cell, and its energies at those charges are given the same changes. Any other charge takes the change of the nearest one that was repeated without a trapped carrier. Where its own hole is spread and not trapped, that state takes the change of the one without it.", "As the Fermi level rises through the gap, the defect's charge goes from +3 to +1, then 0, then −1. (+3/+1) lies 2.08 eV above the valence-band top and 6.81 eV below the conduction-band bottom. It takes more than one electron at once (negative U), and there the charge +2 lies 0.13 eV higher. (+1/0) lies 2.13 eV above the valence-band top and 6.76 eV below the conduction-band bottom. (0/−1) lies 2.52 eV above the valence-band top and 6.38 eV below the conduction-band bottom.", "Counting from the valence-band top, the study from r²SCAN's energies, in HSE06's gap of 7.2 eV, has (+3/0) unsettled at 0.68 eV; (0/−1) at 1.56 eV. That puts (0/−1) 5.69 eV below HSE06's conduction-band bottom. That study's energy at a charge of 0 isn't plain r²SCAN's, whose self-interaction tends to spread a carrier. The trapped hole's energy is taken from its orbital, as calculated in the same structure without that carrier.", "At a charge of −1, it has 4 O at 1.50 Å, where Si had 4 O at 1.61 Å. At a charge of 0, with one unpaired electron and 89% of the atoms' spin on one O, it has 4 O at 1.44 to 1.68 Å, where Si had 4 O at 1.61 Å. At a charge of +1, it has 3 O at 1.38 Å, where Si had 4 O at 1.61 Å (of which 1 O is now 3.38 Å away), and lies 0.5 Å off the site, and one O atom has moved 1.3 Å away from the defect's site, and two O have formed a bond of 1.41 Å. At a charge of +3, with two unpaired electrons and 94% of the atoms' spin on two O, it has 4 O at 1.40 to 1.61 Å, where Si had 4 O at 1.61 Å (of which 2 O are now 2.88 to 3.03 Å away), and lies 1.8 Å off the site, and one O atom has moved 1.3 Å off its site, and two O have formed a bond of 1.17 Å.", "The defect's own relaxation in DD-RSH-CAM gained 0.13 eV at +3, 0.43 eV at +2, 0.11 eV at +1, 0.71 eV at 0 and 0.01 eV at −1. With self-interaction taken out, the study in r²SCAN traps a hole 1.56 eV from the valence-band top, at a charge of 0. Methods can differ by half an eV or more on such a carrier, even on one structure.", "At a charge of 0 the defect can capture an electron from the conduction-band bottom, which frees 6.38 eV. The atoms then move, by 3.4 amu^½ Å in mass-weighted distance, and give 1.73 eV to phonons, so the emission peaks at 4.64 eV. Of that relaxation, 0.41 eV is the correction for the cell's size, mostly for the ions' polarisation beyond it. The motion and its forces are only those within the cell. By the forces that set off that motion, the phonons' mean energy is 73 meV, and so the Huang–Rhys factor is 24. That makes the band 0.84 eV wide at half its height in the cold, and 0.89 eV at 300 K. The two states' parabolas cross 3.1 eV up, which is the classical barrier to capture without light. Any error in DD-RSH-CAM's gap passes into these energies. Stiff modes rule the phonons' mean energy, so the Huang–Rhys factor is a lower bound. This hybrid's light, as it's calculated here, wasn't checked against measurement.", "In the study in r²SCAN, the last hole at a charge of +1 is bound hardly more deeply, if at all, than one that traps itself in the perfect crystal, which gains 0.36 eV with its self-interaction avoided. So it may belong or pass to the host, and that charge may not be stable.", "The search didn't go past a charge of +3, at which two O are bonded to each other. Such a state can often take a further hole, so a higher charge may be stable.", "The search can miss holes that are trapped on separate anions, and the hybrid was given a further start for them only where its notes say so, on one choice of atoms. So a state with several holes may lie lower than any here, by some tenths of an eV or more, which would move or add levels on the valence band's side.", "This B has no valence electron left to give once the defect's charge is −1, so at +1 the further holes are on the host's atoms."]}, "run_times": ["HSE06 single point, with a search for lower states, in our DFT code (96 atoms): 19 s on one H200.", "HSE06 relaxation, with a search for lower states, in our DFT code (96 atoms): 14 s on one H200.", "HSE06 band edges of the host in our DFT code (12 atoms): 18 s on 16 vCPUs (AMD EPYC).", "HSE06 relaxation of the host's own cell in our DFT code (12 atoms): 39 s on 8 vCPUs (AMD EPYC).", "HSE06 band edges of the host in our DFT code (12 atoms): 88 s on 8 vCPUs (Intel Xeon).", "HSE06 relaxation, with a search for lower states, in our DFT code, 8 runs (96 atoms): 1,266 to 16,717 s each on 8 vCPUs (AMD EPYC, Intel Xeon).", "DD-RSH-CAM single point, with a search for lower states, in our DFT code (96 atoms): 42 s on one H200.", "DD-RSH-CAM relaxation, with a search for lower states, in our DFT code (96 atoms): 26 s on one H200.", "DD-RSH-CAM band edges of the host in our DFT code (12 atoms): 33 s on 16 vCPUs (AMD EPYC).", "DD-RSH-CAM relaxation of the host's own cell in our DFT code (12 atoms): 637 s on 8 vCPUs (Intel Xeon).", "DD-RSH-CAM band edges of the host in our DFT code (12 atoms): 148 s on 8 vCPUs (Intel Xeon).", "DD-RSH-CAM relaxation, with a search for lower states, in our DFT code, 6 runs (96 atoms): 2,343 to 21,425 s each on 8 vCPUs (Intel Xeon).", "HSE06 relaxation, with a search for lower states, in our DFT code, 3 runs (96 atoms): 30 to 65 s each on one H100.", "HSE06 single point, with a search for lower states, in our DFT code (96 atoms): 377 s on 8 vCPUs (Intel Xeon).", "DD-RSH-CAM relaxation, with a search for lower states, in our DFT code, 3 runs (96 atoms): 55 to 89 s each on one H100.", "DD-RSH-CAM single point, with a search for lower states, in our DFT code (96 atoms): 756 s on 8 vCPUs (Intel Xeon).", "HSE06 single point of a reference in our DFT code, 2 runs (2 to 12 atoms): 11 to 20 s each on 8 vCPUs (AMD EPYC).", "r²SCAN single point, with a search for lower states, in our DFT code, 4 runs (96 atoms): 99 to 381 s each on 8 vCPUs (AMD EPYC 9755, Intel Xeon).", "r²SCAN single point of a reference in our DFT code, 2 runs (2 to 12 atoms): 3 to 4 s each on 8 vCPUs (AMD EPYC)."]}